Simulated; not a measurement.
{"formula": "BeCdSn2As4", "space_group": "I-4", "property": "infrared spectrum", "method": {"name": "r²SCAN+rVV10, from the harmonic vibrations at Γ and the Born charges, with the response to a field in r²SCAN", "program": "dft", "known_error": "In our tests of r²SCAN on 200 measured infrared and Raman lines of 41 crystals, half of the frequencies were within 1.6% and nine in ten within 7%, soft ones worst, but no intensity was compared with a measurement."}, "notes": ["By symmetry, the optical modes are 3A, seen in Raman spectra alone; and 6B + 6E, seen in both Raman and infrared spectra.", "Only a few kinds of bond are examined in naming a mode's motion, so it may also stretch others.", "The lines are at their harmonic, transverse frequencies. Stability away from Γ wasn't calculated. Intensities are areas, averaged over directions and for a mole of the formula as it's written. A relative one has the largest as 100, and is null where symmetry forbids the line. Brackets give the direction of the field that is absorbed. Only the main shares of the kinetic energy are given.", "The values leave out spin–orbit coupling.", "The remaining notes are on the crystal's structure and ground state.", "With spin–orbit coupling a gap in r²SCAN+rVV10 is usually too narrow, so it needn't be nearer the real one than the gap without."], "caution": "The crystal's structure or ground state is in some doubt; see the notes after the results.", "values": {"infrared_active_lines": 12, "strongest_line_cm-1": 443, "its_intensity_km_per_mol": 667, "total_intensity_km_per_mol": 1708, "highest_polar_longitudinal_frequency_cm-1": 488, "lines": [{"frequency_cm-1": 61, "symmetry": "E (⊥ c)", "relative_intensity": 0, "raman_active": true, "kinetic_energy": "As 37%, Sn 31%, Cd 30%"}, {"frequency_cm-1": 72, "symmetry": "B (∥ c)", "relative_intensity": 0, "raman_active": true, "kinetic_energy": "Cd 47%, Sn 27%, As 26%"}, {"frequency_cm-1": 94, "symmetry": "E (⊥ c)", "relative_intensity": 2, "raman_active": true, "kinetic_energy": "Sn 42%, As 36%, Cd 20%"}, {"frequency_cm-1": 103, "symmetry": "B (∥ c)", "relative_intensity": 2, "raman_active": true, "kinetic_energy": "Sn 54%, As 41%"}, {"frequency_cm-1": 178, "symmetry": "A", "relative_intensity": null, "raman_active": true, "kinetic_energy": "As 100%", "motion": "stretches Sn–As"}, {"frequency_cm-1": 185, "symmetry": "E (⊥ c)", "relative_intensity": 19, "raman_active": true, "kinetic_energy": "As 53%, Cd 27%, Sn 17%", "motion": "stretches Cd–As"}, {"frequency_cm-1": 188, "symmetry": "A", "relative_intensity": null, "raman_active": true, "kinetic_energy": "As 100%", "motion": "turns BeAs₄ groups"}, {"frequency_cm-1": 199, "symmetry": "B (∥ c)", "relative_intensity": 20, "raman_active": true, "kinetic_energy": "As 41%, Sn 30%, Cd 27%", "motion": "stretches Cd–As"}, {"frequency_cm-1": 204, "symmetry": "A", "relative_intensity": null, "raman_active": true, "kinetic_energy": "As 100%"}, {"frequency_cm-1": 214, "symmetry": "B (∥ c)", "relative_intensity": 19, "raman_active": true, "kinetic_energy": "As 71%, Sn 25%", "motion": "stretches Sn–As"}, {"frequency_cm-1": 215, "symmetry": "E (⊥ c)", "relative_intensity": 20, "raman_active": true, "kinetic_energy": "As 59%, Sn 36%", "motion": "stretches Sn–As"}, {"frequency_cm-1": 227, "symmetry": "E (⊥ c)", "relative_intensity": 36, "raman_active": true, "kinetic_energy": "As 62%, Sn 37%", "motion": "stretches Sn–As"}, {"frequency_cm-1": 240, "symmetry": "B (∥ c)", "relative_intensity": 3, "raman_active": true, "kinetic_energy": "As 68%, Sn 27%", "motion": "bends BeAs₄ groups"}, {"frequency_cm-1": 443, "symmetry": "E (⊥ c)", "relative_intensity": 100, "raman_active": true, "kinetic_energy": "Be 93%", "motion": "stretches Be–As antisymmetrically"}, {"frequency_cm-1": 484, "symmetry": "B (∥ c)", "relative_intensity": 33, "raman_active": true, "kinetic_energy": "Be 92%", "motion": "stretches Be–As antisymmetrically"}]}, "structure": {"cell": {"a": 5.817, "c": 11.733}, "sites": [["Be", "2a", 0, 0, 0], ["Cd", "2c", 0, 0.5, 0.25], ["Sn", "2b", 0, 0, 0.5], ["Sn", "2d", 0, 0.5, 0.75], ["As", "8g", 0.2238, 0.2248, 0.8854]], "relaxed_in": "r²SCAN+rVV10", "starting_structure": "a calculated one from the Open Quantum Materials Database"}, "ground_state": {"method": "r²SCAN+rVV10", "program": "dft", "energy_above_hull_meV_per_atom": 22, "magnetic_order": "none"}, "notes_on_the_results": {"notes": ["The Born charges, as means over directions and each element's atoms, are 1.36 for Be, 2.02 for Cd, 2.41 for Sn and −2.05 for As.", "The remaining notes are on the crystal's structure and ground state.", "In r²SCAN+rVV10, a gap as narrow as this crystal's is often half the real one, or less."]}, "run_times": {"this_property": ["r²SCAN+rVV10 finite-difference Γ-point phonons with their ground state (8 atoms, 200 k-points): 2.3 min on 16 vCPUs (AMD EPYC).", "r²SCAN DFPT permittivity and Born charges with their ground state (8 atoms, 200 k-points, further k-points of its own for the field's response): 1.8 min on 16 vCPUs (AMD EPYC).", "Together these used 65 vCPU-minutes."]}}